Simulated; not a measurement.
{"series": "Ions by the loss of OSiH3 from SiHₙ(OSiH3), in the gas", "what_changes": "the number of H ligands, n", "about": "These values are gathered from the members' own records, and the series may have further members that aren't given here. A pair of members is compared in the methods that have both. The methods disagree on it if two put it in opposite orders, each by more than any stated margin, and it's otherwise too close to tell if one is within that margin. Signs are counted likewise. A percentage is null where the mean size is within the margin. Agreement between methods doesn't show that they're right.", "quantities": [{"quantity": "the threshold at 0 K of dissociative attachment, with the electron on what is lost, in eV", "methods_and_checks": ["A threshold is the least energy that an electron has to bring for the parts at rest, with no barrier or resonance calculated, and a negative one means that the step gives out energy. Single points in PySCF, in a triple-zeta basis with diffuse functions (quadruple zeta for CCSD(T)), on ωB97X-D3(BJ) structures, with a shared spin–orbit shift and, unless the value is vertical, zero-point energy. A member may never have been made. Each ion has the lowest form that any start reached. Other isomers weren't searched for, and may lie lower. Thresholds of attachment aren't checked against measurements."], "members": [{"member": "e⁻ + Si(OSiH3) → Si + SiH3O⁻", "ωB97M-V": 2.06, "PBE0-D3(BJ)": 2.01, "r²SCAN-D4": 1.95, "B2GP-PLYP-D3(BJ)": 2.06, "CCSD(T)": 1.96}, {"member": "e⁻ + SiH(OSiH3) → SiH + SiH3O⁻", "ωB97M-V": 2.15, "PBE0-D3(BJ)": 2.02, "r²SCAN-D4": 1.95, "B2GP-PLYP-D3(BJ)": 2.11, "CCSD(T)": 2.07}, {"member": "e⁻ + SiH2(OSiH3) → SiH2 + SiH3O⁻", "ωB97M-V": 1.15, "PBE0-D3(BJ)": 1.45, "r²SCAN-D4": 1.53, "B2GP-PLYP-D3(BJ)": 1.41, "CCSD(T)": 1.24}, {"member": "e⁻ + (SiH3)2O → SiH3 + SiH3O⁻", "ωB97M-V": 2.31, "PBE0-D3(BJ)": 2.15, "r²SCAN-D4": 2.06, "B2GP-PLYP-D3(BJ)": 2.32, "CCSD(T)": 2.27}], "agreement": {"margin": 0.05, "all methods": {"on_each_member's_sign": {"agree": 4, "disagree": 0}, "on_each_pair's_order": {"agree": 5, "disagree": 0, "too_close_to_tell": 1}}, "PBE0-D3(BJ) against ωB97M-V": {"on_each_member's_sign": {"agree": 4, "disagree": 0}, "on_each_pair's_order": {"agree": 5, "disagree": 0, "too_close_to_tell": 1}, "mean_difference": -0.01, "mean_absolute_difference_as_percent_of_the_mean_size": 8.3, "mean_absolute_difference_in_changes_between_members_as_percent_of_their_mean_size": 40.9}, "r²SCAN-D4 against ωB97M-V": {"on_each_member's_sign": {"agree": 4, "disagree": 0}, "on_each_pair's_order": {"agree": 5, "disagree": 0, "too_close_to_tell": 1}, "mean_difference": -0.045, "mean_absolute_difference_as_percent_of_the_mean_size": 12.3, "mean_absolute_difference_in_changes_between_members_as_percent_of_their_mean_size": 55.5}, "B2GP-PLYP-D3(BJ) against ωB97M-V": {"on_each_member's_sign": {"agree": 4, "disagree": 0}, "on_each_pair's_order": {"agree": 5, "disagree": 0, "too_close_to_tell": 1}, "mean_difference": 0.0575, "mean_absolute_difference_as_percent_of_the_mean_size": 4.0, "mean_absolute_difference_in_changes_between_members_as_percent_of_their_mean_size": 25.5}, "CCSD(T) against ωB97M-V": {"on_each_member's_sign": {"agree": 4, "disagree": 0}, "on_each_pair's_order": {"agree": 6, "disagree": 0}, "mean_difference": -0.0325, "mean_absolute_difference_as_percent_of_the_mean_size": 4.0, "mean_absolute_difference_in_changes_between_members_as_percent_of_their_mean_size": 17.1}}}, {"quantity": "the threshold at 0 K of dissociative ionisation, in eV", "methods_and_checks": ["A threshold is the least energy that an electron has to bring for the parts at rest, with no barrier or resonance calculated, and a negative one means that the step gives out energy. Single points in PySCF, in a triple-zeta basis with diffuse functions (quadruple zeta for CCSD(T)), on ωB97X-D3(BJ) structures, with a shared spin–orbit shift and, unless the value is vertical, zero-point energy. A member may never have been made. Each ion has the lowest form that any start reached. Other isomers weren't searched for, and may lie lower. The check that follows covers only the members that are marked as within it. On 16 measured thresholds of dissociative ionisation (of halomethanes, three hydrides and three carbonyls), ωB97M-V is off by a mean of 0.25 eV (2.1%), which passes the limit of 3% that was set beforehand, as do its trends."], "members": [{"member": "e⁻ + Si(OSiH3) → Si⁺ + SiH3O + 2 e⁻", "ωB97M-V": 13.12, "PBE0-D3(BJ)": 13.26, "r²SCAN-D4": 13.33, "B2GP-PLYP-D3(BJ)": 13.26, "CCSD(T)": 13.34}, {"member": "e⁻ + SiH(OSiH3) → SiH⁺ + SiH3O + 2 e⁻", "ωB97M-V": 13.04, "PBE0-D3(BJ)": 13.15, "r²SCAN-D4": 13.24, "B2GP-PLYP-D3(BJ)": 13.18, "CCSD(T)": 13.25}, {"member": "e⁻ + SiH2(OSiH3) → SiH2⁺ + SiH3O + 2 e⁻", "ωB97M-V": 13.37, "PBE0-D3(BJ)": 13.43, "r²SCAN-D4": 13.48, "B2GP-PLYP-D3(BJ)": 13.52, "CCSD(T)": 13.61}, {"member": "e⁻ + (SiH3)2O → SiH3⁺ + SiH3O + 2 e⁻", "ωB97M-V": 13.45, "PBE0-D3(BJ)": 13.43, "r²SCAN-D4": 13.48, "B2GP-PLYP-D3(BJ)": 13.54, "CCSD(T)": 13.63}], "agreement": {"margin": 0.05, "all methods": {"on_each_member's_sign": {"agree": 4, "disagree": 0}, "on_each_pair's_order": {"agree": 5, "disagree": 0, "too_close_to_tell": 1}}, "PBE0-D3(BJ) against ωB97M-V": {"on_each_member's_sign": {"agree": 4, "disagree": 0}, "on_each_pair's_order": {"agree": 5, "disagree": 0, "too_close_to_tell": 1}, "mean_difference": 0.0725, "mean_absolute_difference_as_percent_of_the_mean_size": 0.6, "mean_absolute_difference_in_changes_between_members_as_percent_of_their_mean_size": 35.8}, "r²SCAN-D4 against ωB97M-V": {"on_each_member's_sign": {"agree": 4, "disagree": 0}, "on_each_pair's_order": {"agree": 5, "disagree": 0, "too_close_to_tell": 1}, "mean_difference": 0.138, "mean_absolute_difference_as_percent_of_the_mean_size": 1.0, "mean_absolute_difference_in_changes_between_members_as_percent_of_their_mean_size": 42.6}, "B2GP-PLYP-D3(BJ) against ωB97M-V": {"on_each_member's_sign": {"agree": 4, "disagree": 0}, "on_each_pair's_order": {"agree": 5, "disagree": 0, "too_close_to_tell": 1}, "mean_difference": 0.13, "mean_absolute_difference_as_percent_of_the_mean_size": 1.0, "mean_absolute_difference_in_changes_between_members_as_percent_of_their_mean_size": 12.2}, "CCSD(T) against ωB97M-V": {"on_each_member's_sign": {"agree": 4, "disagree": 0}, "on_each_pair's_order": {"agree": 5, "disagree": 0, "too_close_to_tell": 1}, "mean_difference": 0.213, "mean_absolute_difference_as_percent_of_the_mean_size": 1.6, "mean_absolute_difference_in_changes_between_members_as_percent_of_their_mean_size": 12.8}}}, {"quantity": "the threshold at 0 K of dissociative attachment, with the electron on what remains, in eV", "methods_and_checks": ["A threshold is the least energy that an electron has to bring for the parts at rest, with no barrier or resonance calculated, and a negative one means that the step gives out energy. Single points in PySCF, in a triple-zeta basis with diffuse functions (quadruple zeta for CCSD(T)), on ωB97X-D3(BJ) structures, with a shared spin–orbit shift and, unless the value is vertical, zero-point energy. A member may never have been made. Each ion has the lowest form that any start reached. Other isomers weren't searched for, and may lie lower. Thresholds of attachment aren't checked against measurements."], "members": [{"member": "e⁻ + Si(OSiH3) → Si⁻ + SiH3O", "ωB97M-V": 3.95, "PBE0-D3(BJ)": 3.62, "r²SCAN-D4": 3.51, "B2GP-PLYP-D3(BJ)": 4.01, "CCSD(T)": 3.82}, {"member": "e⁻ + SiH(OSiH3) → SiH⁻ + SiH3O", "ωB97M-V": 4.19, "PBE0-D3(BJ)": 3.72, "r²SCAN-D4": 3.57, "B2GP-PLYP-D3(BJ)": 4.18, "CCSD(T)": 4.09}, {"member": "e⁻ + SiH2(OSiH3) → SiH2⁻ + SiH3O", "ωB97M-V": 3.34, "PBE0-D3(BJ)": 3.26, "r²SCAN-D4": 3.23, "B2GP-PLYP-D3(BJ)": 3.59, "CCSD(T)": 3.44}, {"member": "e⁻ + (SiH3)2O → SiH3⁻ + SiH3O", "ωB97M-V": 4.03, "PBE0-D3(BJ)": 3.89, "r²SCAN-D4": 3.87, "B2GP-PLYP-D3(BJ)": 4.28, "CCSD(T)": 4.16}], "agreement": {"margin": 0.05, "all methods": {"on_each_member's_sign": {"agree": 4, "disagree": 0}, "on_each_pair's_order": {"agree": 5, "disagree": 1}}, "PBE0-D3(BJ) against ωB97M-V": {"on_each_member's_sign": {"agree": 4, "disagree": 0}, "on_each_pair's_order": {"agree": 5, "disagree": 1}, "mean_difference": -0.255, "mean_absolute_difference_as_percent_of_the_mean_size": 6.6, "mean_absolute_difference_in_changes_between_members_as_percent_of_their_mean_size": 51.7}, "r²SCAN-D4 against ωB97M-V": {"on_each_member's_sign": {"agree": 4, "disagree": 0}, "on_each_pair's_order": {"agree": 5, "disagree": 1}, "mean_difference": -0.333, "mean_absolute_difference_as_percent_of_the_mean_size": 8.6, "mean_absolute_difference_in_changes_between_members_as_percent_of_their_mean_size": 68.8}, "B2GP-PLYP-D3(BJ) against ωB97M-V": {"on_each_member's_sign": {"agree": 4, "disagree": 0}, "on_each_pair's_order": {"agree": 5, "disagree": 1}, "mean_difference": 0.137, "mean_absolute_difference_as_percent_of_the_mean_size": 3.7, "mean_absolute_difference_in_changes_between_members_as_percent_of_their_mean_size": 36.9}, "CCSD(T) against ωB97M-V": {"on_each_member's_sign": {"agree": 4, "disagree": 0}, "on_each_pair's_order": {"agree": 5, "disagree": 1}, "mean_difference": 0.0, "mean_absolute_difference_as_percent_of_the_mean_size": 3.0, "mean_absolute_difference_in_changes_between_members_as_percent_of_their_mean_size": 37.3}}}]}